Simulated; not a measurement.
{"material": "amorphous In₅₅Ga₄₅ oxide", "family": "amorphous oxide semiconductors", "design": {"base": "Ga", "second": "In", "second_percent": 55, "third": null, "third_percent": 0, "fourth": null, "fourth_percent": 0}, "nominal_atomic_percent": {"Ga": 18.0, "In": 22.0, "O": 60.0}, "method": "One cell of this glass, which learned potentials quenched from the melt and DFT then relaxed. One cell's values scatter about the glass's. Springs kept the hot anions from pairing. So fast a quench leaves more disorder than a real glass has, and the composition may really crystallise or unmix. VASP then calculated the cells in r²SCAN+rVV10 at one k-point, without spin. A cell counts as relaxed if no force is over 0.15 eV/Å. A learned potential proposes how the ions follow a strain or a field, and directions in which it slides are pinned. That can leave one cell's modulus a fifth too high. The moduli are Voigt's averages, an upper bound. Neighbours are counted within 1.32 times the cation's usual distance to its three nearest anions, and their means are over the cations. The mean bond length averages each kind of bond's median. The formation energy is from the elements' crystals and molecules, whose runs had their own cutoff and k-meshes, with no correction. The electrons' responses are plain r²SCAN's. ε∞ is from our DFT code, by perturbation theory on a 3×3×3 mesh, with the cells as VASP had relaxed them. The ions' part of κ is VASP's, with Born charges from a finite field at one k-point. The spectrum is VASP's, of independent electrons on a 3×3×3 mesh, with the empty bands raised by HSE06's shift. Tauc's line is fitted where α is 30,000 to 200,000 per cm, and no gap is given where it ends well below the cells' lowest transitions. The index is at 633 nm, from our DFT code's ε∞, with that spectrum's dispersion.", "check_against_measurements": {"summary": "Against measurements on dense films and bulk glasses of oxides and oxynitrides, this method's mean error, and its root-mean-square error in a change, were: density 1% low and 5% (45 cases); Young's modulus 18% low and 21% (29 cases); index 1% high and 3% (34 cases); dielectric constant κ 3% low and 37% (76 cases); Tauc gap 13% low and 23% (31 cases, and 1 with no value). Over amorphous materials of all sorts, they were 1% high and 2% for 50 bond lengths, and 1% high and 13% for 53 coordination numbers. No formation energy or thermal conductivity was compared. Those cases had ε∞ from VASP's finite field at one k-point, so the index and κ with our DFT code's ε∞ haven't been compared with measurements.", "properties": {"density": {"bar": "met", "least_change_taken_as_resolved": "12%"}, "Young's modulus": {"bar": "missed, with an error in a change of 21% (23% among films), against a bar of 11% and 64% for predicting no change", "least_change_taken_as_resolved": "26%"}, "refractive index": {"bar": "missed, with an error in a change of 4.1% among films, against a bar of 3.5% and 19% for predicting no change", "least_change_taken_as_resolved": "7%"}, "dielectric constant κ": {"bar": "missed, with an error in a change of 37% (45% among films), against a bar of 15% and 90% for predicting no change", "least_change_taken_as_resolved": "57%"}, "mean bond length": {"bar": "missed, with an error in a change of 2.7% among films, against a bar of 2% and 22% for predicting no change", "least_change_taken_as_resolved": "4%"}, "mean coordination number": {"bar": "missed, with an error in a change of 13% (15% among films), against a bar of 10% and 69% for predicting no change", "least_change_taken_as_resolved": "17%"}}}, "atoms_in_the_cell": {"Ga": 18, "In": 22, "O": 60}, "density_g_per_cm3": 6.347, "youngs_modulus_gpa": 110.498, "mean_coordination": 5.3, "mean_bond_length_angstrom": 2.059, "formation_energy_ev_per_atom": -1.88, "static_dielectric_constant": 14.526, "refractive_index": 2.097, "bulk_modulus_gpa": 105.689, "shear_modulus_gpa": 41.674, "electronic_dielectric_constant": 4.193, "hse06_gap_between_levels_at_gamma_ev": 2.602, "failures": [], "structure_from_the_learned_potential": {"cubic_cell_side_angstrom": 10.784, "positions_angstrom": {"Ga": [[6.131, 0.418, 8.919], [7.916, 5.591, 10.487], [2.173, 3.993, 6.192], [2.196, 7.484, 1.823], [4.517, 9.299, 3.951], [4.873, 5.617, 0.485], [3.797, 3.899, 3.152], [9.707, 5.818, 2.15], [2.855, 7.203, 9.636], [0.53, 3.631, 3.154], [7.944, 2.04, 4.819], [8.954, 10.732, 6.955], [7.335, 3.115, 7.576], [9.876, 0.509, 3.197], [6.717, 7.093, 2.668], [5.783, 2.867, 10.556], [1.201, 6.672, 7.215], [6.529, 8.324, 10.376]], "In": [[1.99, 4.287, 0.439], [0.84, 9.422, 8.495], [9.474, 9.012, 1.242], [8.301, 7.658, 7.465], [6.379, 0.313, 1.748], [2.581, 0.9, 3.067], [10.622, 3.44, 8.636], [9.127, 2.759, 0.974], [9.842, 4.478, 5.616], [3.608, 10.268, 0.071], [3.028, 1.921, 8.549], [0.845, 1.166, 5.774], [5.096, 9.21, 7.077], [7.51, 9.688, 4.56], [0.578, 0.865, 10.692], [6.842, 5.768, 5.485], [4.554, 4.807, 8.112], [2.993, 6.841, 4.931], [10.458, 6.83, 9.927], [10.101, 7.678, 4.398], [6.674, 3.837, 2.767], [4.822, 1.608, 5.71]], "O": [[2.096, 0.342, 1.189], [0.76, 0.231, 3.911], [5.896, 5.725, 3.646], [4.635, 0.532, 7.744], [6.33, 4.683, 10.277], [2.969, 5.733, 6.913], [0.798, 3.2, 4.987], [5.29, 9.273, 9.353], [8.901, 9.079, 5.99], [9.307, 9.424, 3.349], [6.195, 8.694, 3.321], [10.43, 7.598, 7.973], [9.415, 5.0, 9.55], [2.94, 1.037, 5.096], [10.523, 5.267, 3.774], [6.815, 1.904, 6.261], [3.837, 8.593, 5.578], [1.52, 5.918, 9.794], [3.062, 5.833, 1.338], [10.711, 0.083, 7.432], [9.845, 2.42, 2.952], [5.634, 10.384, 5.253], [7.596, 7.209, 9.378], [7.624, 0.771, 3.441], [0.387, 7.481, 2.236], [9.104, 3.229, 7.158], [9.744, 2.009, 9.951], [5.107, 2.775, 3.871], [3.822, 3.191, 6.872], [0.568, 4.92, 7.092], [7.386, 9.528, 0.716], [6.771, 2.198, 9.063], [8.833, 6.303, 5.912], [2.312, 8.038, 8.094], [9.837, 0.339, 1.32], [5.253, 0.813, 10.66], [1.384, 2.462, 7.351], [2.944, 4.829, 4.472], [3.293, 7.993, 3.181], [6.407, 7.626, 6.513], [10.731, 8.994, 10.331], [4.875, 4.072, 1.576], [0.086, 4.378, 1.369], [1.49, 2.776, 9.98], [2.171, 0.106, 9.331], [2.839, 8.353, 0.283], [2.252, 3.032, 2.444], [4.421, 6.316, 9.566], [7.914, 3.857, 4.536], [1.028, 7.374, 5.491], [6.048, 7.021, 0.943], [6.989, 2.3, 1.204], [6.432, 4.699, 7.234], [4.138, 3.355, 9.696], [7.517, 10.28, 8.017], [9.088, 6.92, 0.688], [8.217, 4.663, 1.502], [4.434, 10.597, 2.527], [8.453, 6.88, 3.222], [9.326, 0.972, 5.401]]}}, "structure_relaxed_by_dft": {"cubic_cell_side_angstrom": 10.744, "positions_angstrom": {"Ga": [[6.11, 0.397, 8.908], [7.892, 5.553, 10.429], [2.182, 3.965, 6.168], [2.186, 7.421, 1.802], [4.472, 9.29, 3.928], [4.856, 5.581, 0.462], [3.8, 3.868, 3.132], [9.677, 5.803, 2.132], [2.881, 7.196, 9.583], [0.542, 3.634, 3.137], [7.928, 2.052, 4.81], [8.931, 0.0, 6.958], [7.31, 3.111, 7.565], [9.798, 0.506, 3.23], [6.664, 7.076, 2.658], [5.724, 2.844, 10.561], [1.226, 6.645, 7.188], [6.488, 8.279, 10.318]], "In": [[2.019, 4.214, 0.405], [0.876, 9.384, 8.424], [9.407, 9.004, 1.234], [8.277, 7.692, 7.449], [6.366, 0.298, 1.767], [2.528, 0.893, 3.043], [10.59, 3.398, 8.613], [9.102, 2.707, 0.967], [9.821, 4.472, 5.607], [3.575, 10.245, 0.13], [3.021, 1.899, 8.538], [0.862, 1.152, 5.757], [4.984, 9.169, 7.064], [7.456, 9.61, 4.601], [0.497, 0.744, 10.599], [6.843, 5.781, 5.448], [4.56, 4.788, 8.083], [3.0, 6.801, 4.89], [10.448, 6.814, 9.917], [10.06, 7.641, 4.395], [6.67, 3.829, 2.761], [4.814, 1.598, 5.697]], "O": [[2.006, 0.319, 1.184], [0.739, 0.193, 3.905], [5.822, 5.708, 3.637], [4.617, 0.53, 7.716], [6.302, 4.648, 10.204], [2.99, 5.716, 6.873], [0.801, 3.176, 4.965], [5.248, 9.238, 9.309], [8.922, 9.082, 5.989], [9.247, 9.356, 3.344], [6.162, 8.709, 3.266], [10.427, 7.589, 7.971], [9.413, 4.982, 9.511], [2.935, 1.019, 5.067], [10.499, 5.278, 3.774], [6.813, 1.867, 6.263], [3.756, 8.584, 5.548], [1.545, 5.9, 9.742], [3.07, 5.778, 1.32], [10.693, 0.132, 7.448], [9.795, 2.436, 2.967], [5.588, 10.344, 5.241], [7.554, 7.163, 9.312], [7.604, 0.745, 3.468], [0.372, 7.435, 2.189], [9.083, 3.198, 7.133], [9.649, 1.955, 9.879], [5.115, 2.753, 3.864], [3.848, 3.174, 6.856], [0.576, 4.899, 7.077], [7.344, 9.506, 0.679], [6.698, 2.199, 9.036], [8.824, 6.308, 5.923], [2.373, 8.032, 8.027], [9.725, 0.376, 1.341], [5.208, 0.831, 10.641], [1.404, 2.456, 7.325], [2.907, 4.796, 4.43], [3.3, 7.947, 3.141], [6.405, 7.686, 6.412], [10.686, 9.081, 10.288], [4.883, 4.015, 1.548], [0.113, 4.38, 1.356], [1.441, 2.691, 9.959], [2.199, 0.072, 9.285], [2.83, 8.322, 0.284], [2.257, 3.007, 2.411], [4.454, 6.324, 9.502], [7.887, 3.878, 4.537], [1.04, 7.352, 5.463], [6.022, 6.984, 0.927], [6.974, 2.273, 1.227], [6.426, 4.704, 7.189], [4.053, 3.388, 9.71], [7.541, 10.228, 8.054], [9.034, 6.925, 0.672], [8.194, 4.639, 1.479], [4.383, 10.571, 2.477], [8.389, 6.822, 3.237], [9.327, 0.993, 5.385]]}}, "run_times": ["r²SCAN response to a field in our DFT code, 4 runs (100 atoms): 26 to 33 s each on one H100."]}